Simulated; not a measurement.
{"formula": "K2AlCl4F", "space_group": "P4/mmm", "property": "spin–orbit splittings at the band edges", "method": {"name": "r²SCAN with spin–orbit coupling", "program": "dft", "known_error": "In our tests on 11 semiconductors with no atom heavier than tellurium, r²SCAN's split-off energies were typically 5% under the measured ones (in Carrier and Wei, arXiv:cond-mat/0403409), while its gaps are usually too narrow, and its spin splittings have had only one test against measurement (Sakano et al., arXiv:1205.3005)."}, "notes": ["The bands, and so the gap, were made self-consistent with spin–orbit coupling, with no atom moved.", "The crystal has an inversion, which with time reversal keeps every level twofold, so no band's spins are split.", "The remaining notes are on the crystal's structure and ground state.", "The gap of a halide in r²SCAN+rVV10 is typically 25 to 35% too narrow, by our tests."], "values": {"r²SCAN_gap_without_the_coupling_eV": 5.6, "r²SCAN_gap_with_the_coupling_eV": 5.6, "valence_top_at": "Z", "conduction_bottom_at": "Γ", "valence_spin_splitting_meV": 0, "valence_spin_splitting_coefficient_α_eV_Å": 0, "conduction_spin_splitting_meV": 0, "conduction_spin_splitting_coefficient_α_eV_Å": 0}, "structure": {"cell": {"a": 7.145, "c": 3.767}, "sites": [["K", "2e", 0, 0.5, 0.5], ["Al", "1a", 0, 0, 0], ["Cl", "4j", 0.229, 0.229, 0], ["F", "1b", 0, 0, 0.5]], "relaxed_in": "r²SCAN+rVV10", "starting_structure": "a calculated one, made by putting other elements into a structure from the Materials Project or the Crystallography Open Database and relaxing it with the learned potential PET-OMat"}, "ground_state": {"method": "r²SCAN+rVV10", "program": "dft", "energy_above_hull_meV_per_atom": 14, "magnetic_order": "none"}, "notes_on_the_results": {"notes": ["Without the coupling, neither edge is a threefold level that lies clear of the other bands, so no split-off energy is given."]}, "run_times": {"this_property": ["r²SCAN single point, 2 runs (8 atoms): 3 s (48 k-points) and 7 s (192 k-points) on 4 vCPUs (Intel Xeon).", "r²SCAN single point with band energies, 3 runs (8 atoms, 48 k-points): from 5 s (bands at 6 k-points) to 9 s (bands at 53 k-points) on 4 vCPUs (Intel Xeon), summing to 21 s.", "r²SCAN+SOC single point with band energies (8 atoms, 48 k-points, with a search for the band edges over many further k-points): 5 s on 16 vCPUs (Intel Xeon).", "Together these used 3.4 vCPU-minutes."]}}